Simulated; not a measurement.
{"series": "Mo adatoms at steps of Cu", "what_changes": "the step", "about": "These values are gathered from the members' own records, and the series may have further members that aren't given here. A pair of members is compared in the methods that have both. The methods disagree on it if two put it in opposite orders, each by more than any stated margin, and it's otherwise too close to tell if one is within that margin. Signs are counted likewise. A percentage is null where the mean size is within the margin. Agreement between methods doesn't show that they're right.", "quantities": [{"quantity": "barrier for hopping along the step's foot, in eV", "methods_and_checks": ["Plane-wave PAW in the DFT code. Sites and paths were searched on a learned potential that was corrected to each member's first method, and were converged in every semilocal one, while any hybrid's values are single points. The steps lie only four to six rows apart, and wider terraces weren't tried. That, the slab's thinness and its k-mesh can each move a small value by a large part of itself. A barrier for hopping is the highest saddle on the lowest route that was found from the adatom's lowest site to a copy of it, less that site's energy. Against 5 measured barriers along steps, r²SCAN+rVV10's median error is 35% (0.27 eV), and against 10 measured Ehrlich–Schwoebel barriers it is 0.15 eV (120% of their mean size), with 0.68 eV the worst. PBEsol's are 39% and 136%, and RPBE's 30% and 98%. Always guessing the median measured value would err by 18% and 0.05 eV (44%), so both miss our marks. It was noticed afterwards that one measured descent probably counts from a trap at the step's brink. Counted so, r²SCAN+rVV10's median error falls to 0.10 eV (85%), which still misses. Real steps have kinks, at which descent can be easier."], "members": [{"member": "a B step (with a triangular microfacet) of Cu(111)", "note": "Its own record lists a doubt, and the adatom is only metastable on the surface.", "r²SCAN+rVV10": 0.21, "PBEsol": 0.252, "RPBE": 0.209}, {"member": "a close-packed step of Cu(100)", "note": "Its own record lists a doubt, and the adatom is only metastable on the surface.", "r²SCAN+rVV10": 0.282, "PBEsol": 0.361, "RPBE": 0.283}, {"member": "an A step (with a square microfacet) of Cu(111)", "note": "Its own record lists a doubt, and the adatom is only metastable on the surface.", "r²SCAN+rVV10": 0.241, "PBEsol": 0.328, "RPBE": 0.263}], "agreement": {"margin": 0.02, "all methods": {"on_each_member's_sign": {"agree": 3, "disagree": 0}, "on_each_pair's_order": {"agree": 2, "disagree": 0, "too_close_to_tell": 1}}, "PBEsol against r²SCAN+rVV10": {"on_each_member's_sign": {"agree": 3, "disagree": 0}, "on_each_pair's_order": {"agree": 3, "disagree": 0}, "mean_difference": 0.0693, "mean_absolute_difference_as_percent_of_the_mean_size": 28.4, "mean_absolute_difference_in_changes_between_members_as_percent_of_their_mean_size": 62.5}, "RPBE against r²SCAN+rVV10": {"on_each_member's_sign": {"agree": 3, "disagree": 0}, "on_each_pair's_order": {"agree": 2, "disagree": 0, "too_close_to_tell": 1}, "mean_difference": 0.00733, "mean_absolute_difference_as_percent_of_the_mean_size": 3.3, "mean_absolute_difference_in_changes_between_members_as_percent_of_their_mean_size": 31.9}}}, {"quantity": "Ehrlich–Schwoebel barrier, by a hop, in eV", "methods_and_checks": ["Plane-wave PAW in the DFT code. Sites and paths were searched on a learned potential that was corrected to each member's first method, and were converged in every semilocal one, while any hybrid's values are single points. The steps lie only four to six rows apart, and wider terraces weren't tried. That, the slab's thinness and its k-mesh can each move a small value by a large part of itself. An Ehrlich–Schwoebel barrier is the descent's saddle less that of the terrace's hop. Against 5 measured barriers along steps, r²SCAN+rVV10's median error is 35% (0.27 eV), and against 10 measured Ehrlich–Schwoebel barriers it is 0.15 eV (120% of their mean size), with 0.68 eV the worst. PBEsol's are 39% and 136%, and RPBE's 30% and 98%. Always guessing the median measured value would err by 18% and 0.05 eV (44%), so both miss our marks. It was noticed afterwards that one measured descent probably counts from a trap at the step's brink. Counted so, r²SCAN+rVV10's median error falls to 0.10 eV (85%), which still misses. Real steps have kinks, at which descent can be easier."], "members": [{"member": "a B step (with a triangular microfacet) of Cu(111)", "note": "Its own record lists a doubt, and the adatom is only metastable on the surface.", "r²SCAN+rVV10": 0.588, "PBEsol": 0.71, "RPBE": 0.515}, {"member": "a close-packed step of Cu(100)", "note": "Its own record lists a doubt, and the adatom is only metastable on the surface.", "r²SCAN+rVV10": 0.456, "PBEsol": 0.553, "RPBE": 0.377}, {"member": "an A step (with a square microfacet) of Cu(111)", "note": "Its own record lists a doubt, and the adatom is only metastable on the surface.", "r²SCAN+rVV10": 0.632, "PBEsol": 0.743, "RPBE": 0.56}], "agreement": {"margin": 0.02, "all methods": {"on_each_member's_sign": {"agree": 3, "disagree": 0}, "on_each_pair's_order": {"agree": 3, "disagree": 0}}, "PBEsol against r²SCAN+rVV10": {"on_each_member's_sign": {"agree": 3, "disagree": 0}, "on_each_pair's_order": {"agree": 3, "disagree": 0}, "mean_difference": 0.11, "mean_absolute_difference_as_percent_of_the_mean_size": 19.7, "mean_absolute_difference_in_changes_between_members_as_percent_of_their_mean_size": 14.2}, "RPBE against r²SCAN+rVV10": {"on_each_member's_sign": {"agree": 3, "disagree": 0}, "on_each_pair's_order": {"agree": 3, "disagree": 0}, "mean_difference": -0.0747, "mean_absolute_difference_as_percent_of_the_mean_size": 13.4, "mean_absolute_difference_in_changes_between_members_as_percent_of_their_mean_size": 4.0}}}, {"quantity": "Ehrlich–Schwoebel barrier, by exchange, in eV", "methods_and_checks": ["Plane-wave PAW in the DFT code. Sites and paths were searched on a learned potential that was corrected to each member's first method, and were converged in every semilocal one, while any hybrid's values are single points. The steps lie only four to six rows apart, and wider terraces weren't tried. That, the slab's thinness and its k-mesh can each move a small value by a large part of itself. An Ehrlich–Schwoebel barrier is the descent's saddle less that of the terrace's hop. Against 5 measured barriers along steps, r²SCAN+rVV10's median error is 35% (0.27 eV), and against 10 measured Ehrlich–Schwoebel barriers it is 0.15 eV (120% of their mean size), with 0.68 eV the worst. PBEsol's are 39% and 136%, and RPBE's 30% and 98%. Always guessing the median measured value would err by 18% and 0.05 eV (44%), so both miss our marks. It was noticed afterwards that one measured descent probably counts from a trap at the step's brink. Counted so, r²SCAN+rVV10's median error falls to 0.10 eV (85%), which still misses. Real steps have kinks, at which descent can be easier."], "members": [{"member": "a B step (with a triangular microfacet) of Cu(111)", "note": "Its own record lists a doubt, and the adatom is only metastable on the surface.", "r²SCAN+rVV10": 0.178, "PBEsol": 0.056, "RPBE": 0.08}, {"member": "a close-packed step of Cu(100)", "note": "Its own record lists a doubt, and the adatom is only metastable on the surface.", "r²SCAN+rVV10": 0.169, "PBEsol": -0.115, "RPBE": -0.003}, {"member": "an A step (with a square microfacet) of Cu(111)", "note": "Its own record lists a doubt, and the adatom is only metastable on the surface.", "r²SCAN+rVV10": 0.363, "PBEsol": 0.157, "RPBE": 0.202}], "agreement": {"margin": 0.02, "all methods": {"on_each_member's_sign": {"agree": 2, "disagree": 1}, "on_each_pair's_order": {"agree": 2, "disagree": 0, "too_close_to_tell": 1}}, "PBEsol against r²SCAN+rVV10": {"on_each_member's_sign": {"agree": 2, "disagree": 1}, "on_each_pair's_order": {"agree": 2, "disagree": 0, "too_close_to_tell": 1}, "mean_difference": -0.204, "mean_absolute_difference_as_percent_of_the_mean_size": 86.2, "mean_absolute_difference_in_changes_between_members_as_percent_of_their_mean_size": 83.5}, "RPBE against r²SCAN+rVV10": {"on_each_member's_sign": {"agree": 2, "disagree": 0, "too_close_to_tell": 1}, "on_each_pair's_order": {"agree": 2, "disagree": 0, "too_close_to_tell": 1}, "mean_difference": -0.144, "mean_absolute_difference_as_percent_of_the_mean_size": 60.7, "mean_absolute_difference_in_changes_between_members_as_percent_of_their_mean_size": 38.1}}}, {"quantity": "energy at the step's foot, from the terrace, in eV", "methods_and_checks": ["Plane-wave PAW in the DFT code. Sites and paths were searched on a learned potential that was corrected to each member's first method, and were converged in every semilocal one, while any hybrid's values are single points. The steps lie only four to six rows apart, and wider terraces weren't tried. That, the slab's thinness and its k-mesh can each move a small value by a large part of itself. It is negative where the step's foot binds the adatom more strongly than the terrace does. It wasn't checked against measurements."], "members": [{"member": "a B step (with a triangular microfacet) of Cu(111)", "note": "Its own record lists a doubt, and the adatom is only metastable on the surface.", "r²SCAN+rVV10": -0.81, "PBEsol": -1.0, "RPBE": -0.723}, {"member": "a close-packed step of Cu(100)", "note": "Its own record lists a doubt, and the adatom is only metastable on the surface.", "r²SCAN+rVV10": -0.639, "PBEsol": -0.726, "RPBE": -0.53}, {"member": "an A step (with a square microfacet) of Cu(111)", "note": "Its own record lists a doubt, and the adatom is only metastable on the surface.", "r²SCAN+rVV10": -0.782, "PBEsol": -1.007, "RPBE": -0.715}], "agreement": {"margin": 0.02, "all methods": {"on_each_member's_sign": {"agree": 3, "disagree": 0}, "on_each_pair's_order": {"agree": 2, "disagree": 0, "too_close_to_tell": 1}}, "PBEsol against r²SCAN+rVV10": {"on_each_member's_sign": {"agree": 3, "disagree": 0}, "on_each_pair's_order": {"agree": 2, "disagree": 0, "too_close_to_tell": 1}, "mean_difference": -0.167, "mean_absolute_difference_as_percent_of_the_mean_size": 22.5, "mean_absolute_difference_in_changes_between_members_as_percent_of_their_mean_size": 80.7}, "RPBE against r²SCAN+rVV10": {"on_each_member's_sign": {"agree": 3, "disagree": 0}, "on_each_pair's_order": {"agree": 2, "disagree": 0, "too_close_to_tell": 1}, "mean_difference": 0.0877, "mean_absolute_difference_as_percent_of_the_mean_size": 11.8, "mean_absolute_difference_in_changes_between_members_as_percent_of_their_mean_size": 24.6}}}, {"quantity": "adsorption energy at the step's foot, in eV", "methods_and_checks": ["Plane-wave PAW in the DFT code. Sites and paths were searched on a learned potential that was corrected to each member's first method, and were converged in every semilocal one, while any hybrid's values are single points. The steps lie only four to six rows apart, and wider terraces weren't tried. That, the slab's thinness and its k-mesh can each move a small value by a large part of itself. An adsorption energy is from the clean slab and the free atom, and is negative where the atom binds. Against 26 measured adsorption energies of metal atoms, nearly all on metals, r²SCAN+rVV10's median error is 26% (0.53 eV; always guessing the measured median gives 15%), and it binds too strongly in 21. That misses our mark of 10%."], "members": [{"member": "a B step (with a triangular microfacet) of Cu(111)", "note": "Its own record lists a doubt, and the adatom is only metastable on the surface.", "r²SCAN+rVV10": -3.328, "PBEsol": -3.891, "RPBE": -2.737}, {"member": "a close-packed step of Cu(100)", "note": "Its own record lists a doubt, and the adatom is only metastable on the surface.", "r²SCAN+rVV10": -3.304, "PBEsol": -3.888, "RPBE": -2.718}, {"member": "an A step (with a square microfacet) of Cu(111)", "note": "Its own record lists a doubt, and the adatom is only metastable on the surface.", "r²SCAN+rVV10": -3.345, "PBEsol": -3.924, "RPBE": -2.756}], "agreement": {"margin": 0.02, "all methods": {"on_each_member's_sign": {"agree": 3, "disagree": 0}, "on_each_pair's_order": {"agree": 1, "disagree": 0, "too_close_to_tell": 2}}, "PBEsol against r²SCAN+rVV10": {"on_each_member's_sign": {"agree": 3, "disagree": 0}, "on_each_pair's_order": {"agree": 1, "disagree": 0, "too_close_to_tell": 2}, "mean_difference": -0.575, "mean_absolute_difference_as_percent_of_the_mean_size": 17.3, "mean_absolute_difference_in_changes_between_members_as_percent_of_their_mean_size": 51.2}, "RPBE against r²SCAN+rVV10": {"on_each_member's_sign": {"agree": 3, "disagree": 0}, "on_each_pair's_order": {"agree": 1, "disagree": 0, "too_close_to_tell": 2}, "mean_difference": 0.589, "mean_absolute_difference_as_percent_of_the_mean_size": 17.7, "mean_absolute_difference_in_changes_between_members_as_percent_of_their_mean_size": 12.2}}}]}